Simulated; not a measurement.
{"formula": "BN", "space_group": "P6_3mc", "property": "point defect", "of": {"defect": "C on N's site"}, "method": {"name": "HSE06 supercell at one k-point, with the atoms held where r²SCAN left them after a search in PBEsol, and corrected for its size", "program": "VASP 6.6.1, with our DFT code for the band gap and the permittivities, and pydefect 0.10.1 for the correction"}, "notes": ["Charges from +1 to −1 were calculated, in a supercell of 128 atoms whose images lie 9.8 Å apart. There, at one mean-value k-point, away from Γ, VASP relaxed nine defect structures with PBEsol, and then, with r²SCAN, the best at each charge that the defect held. A relaxation stops, often at its first step in the second functional, once it is predicted to gain under 4 meV more in the first or 8 meV in the second, and that gain is counted. One that runs out of steps may have up to 50 meV left. The size correction (after Kumagai and Oba) uses a static permittivity of 6.7 to 7.2 by axis.", "Only the nearest neighbours are listed, so longer bonds may be left out.", "The remaining notes are on the crystal's structure and ground state.", "The gap in r²SCAN is typically 20 to 30% too narrow, by our tests."], "caution": "Some of these results are doubtful; see the notes after them.", "values": {"host_band_gap_eV": 6.53, "stable_charges": [0, -1], "transition_levels": [{"charges": "0/-1", "above_valence_band_eV": 0.88, "below_conduction_band_eV": 5.65}]}, "structure": {"cell": {"a": 2.544, "c": 4.208}, "sites": [["B", "2b", "1/3", "2/3", 0], ["N", "2b", "1/3", "2/3", 0.3746]], "relaxed_in": "r²SCAN", "starting_structure": "a calculated one from the Materials Project"}, "ground_state": {"method": "r²SCAN", "program": "our DFT code", "energy_above_hull_meV_per_atom": 78, "magnetic_order": "none"}, "notes_on_the_results": {"notes": ["VASP then ran HSE06 on four of the defect's structures and on the perfect cell, with the atoms held. Those are the states that were stable in r²SCAN or might become so, and the hybrid hasn't tested any other charge. The valence-band top is the perfect cell's highest level, moved by r²SCAN's step from its k-point to the true top, and the gap of 6.5 eV is HSE06's by our DFT code.", "As the Fermi level rises through the gap, the defect's charge goes from 0 to −1. (0/−1) lies 0.88 eV above the valence-band top and 5.65 eV below the conduction-band bottom. No positive state was found to be stable in the gap (though the crossing (+1/0) lies only 0.17 eV inside the valence band).", "Counting from the valence-band top, the study from r²SCAN's energies, in the same gap, has (0/−1) at 1.18 eV.", "At a charge of −1, it has 4 B at 1.56 Å, where N had 4 B at 1.56 Å. At a charge of 0, with one unpaired electron and 43% of the atoms' spin on one C and one B, it has 4 B at 1.56 to 1.70 Å, where N had 4 B at 1.56 Å.", "HSE06 often makes so wide a gap too narrow, by a few tenths of an eV or, in the widest, by over 2 eV, so levels may lie further from one edge or both than is given, and one just inside the true gap may be missed.", "The remaining notes are on the crystal's structure and ground state.", "The crystal lies 78 meV per atom above another structure of this formula, a measured one (COD 9008997) in space group P6_3/mmc, whose strongest bonds, judged by their lengths, form layers."], "on_the_method": {"known_error": "Only two deep acceptors' levels were checked, which were 0.06 and 0.13 eV deeper than measured."}}, "run_times": {"this_property": ["Our DFT code, r²SCAN single point (4 atoms, 486 k-points): 4 s on 4 vCPUs (AMD EPYC).", "Our DFT code, HSE06 single point with band energies, 2 runs (4 atoms, 320 k-points, bands at 1 k-point): 5 to 6 s each on 16 vCPUs (AMD EPYC).", "Our DFT code, r²SCAN single point with band energies (4 atoms, 1,008 k-points, bands at 4 k-points): 5 s on 4 vCPUs (AMD EPYC).", "Our DFT code, r²SCAN DFPT Γ-point phonons, permittivity and Born charges with their ground state (4 atoms, 486 k-points, further k-points of its own for the field's response): 9 s on 4 vCPUs (AMD EPYC).", "pydefect, finite-size charge corrections, 18 runs: 2 to 4 s each on 4 vCPUs (AMD EPYC), summing to 45 s.", "Its runs, timed or not, include those on the perfect crystal, and the semilocal search for the defect's structures."]}}